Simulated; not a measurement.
{"formula": "Mg4SnGe", "space_group": "R-3m", "property": "relaxed structure and formation energy", "method": {"name": "r²SCAN", "program": "dft", "known_error": "On alloys and other crystals with few anions or none in our tests, it missed measured formation enthalpies by 0.05 eV per atom and volumes by 1.5% on average. Its competing phases and elements may have used any of our builds. Put on one zero, their energies agreed within 0.13 meV per atom in nine of ten, but about one magnetic run in fifty ended in another state."}, "notes": ["A learned potential took the relaxation's first steps, and DFT finished it. No distortion of lower symmetry was looked for, except any that an order of spins or orbitals brings, so the crystal may be unstable against one.", "The values with spin–orbit coupling rest on a further run, with no atom moved. All the others leave it out.", "The hull is built from a list of measured and predicted phases of these elements, in the same method. Most of those were relaxed by a learned potential and then loosely by DFT, which in a few left the potential's cell as it was.", "A label such as Mg1 counts that element's sites, in the structure's order.", "The formation energy is relative to hcp Mg, grey Sn and diamond Ge.", "Our list of phases has no other structure of this formula, so none was compared.", "With spin–orbit coupling a gap in r²SCAN is usually too narrow, so it needn't be nearer the real one than the gap without."], "caution": "Some of these results are doubtful; see the notes after them.", "values": {"formation_energy_eV_per_atom": -0.288, "energy_above_hull_meV_per_atom": 18, "cohesive_energy_eV_per_atom": 2.62, "band_gap_eV": 0.2, "gap_is_direct": false, "least_direct_gap_eV": 0.68, "density_g_per_cm3": 3.38, "volume_Å3_per_atom": 23.62, "magnetic_order": "none", "formation_energy_with_spin_orbit_eV_per_atom": -0.289, "band_gap_with_spin_orbit_eV": 0.07, "least_direct_gap_with_spin_orbit_eV": 0.54, "dimensions_of_bonding": 3, "is_polar": false, "nearest_neighbours_Å": {"Mg–Ge": 2.76, "Mg–Sn": 2.87}, "neighbours": {"Mg1": "3 Ge at 2.82 Å, 1 Sn at 2.91 Å and 6 Mg (3 at 3.21 and 3 at 3.28 Å)", "Mg2": "1 Ge at 2.76 Å, 3 Sn at 2.87 Å and 6 Mg (3 at 3.28 and 3 at 3.38 Å)", "Sn": "8 Mg (6 at 2.87 and 2 at 2.91 Å) [cube]", "Ge": "8 Mg (2 at 2.76 and 6 at 2.82 Å) [cube]"}, "lowest_mixture_of_other_formulas": [{"formula": "Mg2Ge", "space_group": "Fm-3m", "share_of_atoms": 0.5, "formation_energy_eV_per_atom": -0.351, "structure_is_from": "the Materials Project"}, {"formula": "Mg2Sn", "space_group": "Fm-3m", "share_of_atoms": 0.5, "formation_energy_eV_per_atom": -0.26, "structure_is_from": "the Materials Project"}], "energy_above_that_mixture_meV_per_atom": 18}, "structure": {"cell": {"a": 4.647, "c": 22.73}, "sites": [["Mg", "6c", 0, 0, 0.1279], ["Mg", "6c", 0, 0, 0.3785], ["Sn", "3a", 0, 0, 0], ["Ge", "3b", 0, 0, 0.5]], "relaxed_in": "r²SCAN", "before_relaxation": {"source": "a calculated one from the Alexandria database", "space_group": "R-3m", "cell": {"a": 4.682, "c": 22.869}, "sites": [["Mg", "6c", 0, 0, 0.1281], ["Mg", "6c", 0, 0, 0.3785], ["Sn", "3a", 0, 0, 0], ["Ge", "3b", 0, 0, 0.5]]}}, "notes_on_the_results": {"notes": ["With a gap as narrow as this crystal's, r²SCAN can put the wrong valley lowest, as it does in Ge.", "The relaxed crystal is itself among the listed phases, one built by analogy with a form of Mg₄GeSi.", "No moments survive from a start with parallel spins.", "The band gap is indirect, from Γ to the zone-boundary point k = (0, 0.5, 1). The least direct gap lies at Γ. Here k is in the reciprocal axes of the conventional cell.", "In r²SCAN, a gap as narrow as this crystal's is often half the real one, or less."]}, "run_times": {"relaxation_and_ground_state": ["The learned potential PET-MAD, first guess at the structure, which DFT may not use (6 atoms): 15 s on 4 vCPUs (AMD EPYC).", "r²SCAN single point, 5 runs (6 atoms): from 5 s (108 k-points, light settings) to 7 s (108 k-points, spin-polarised, light settings) on 4 vCPUs (AMD EPYC), summing to 30 s.", "r²SCAN relaxation (6 atoms, 196 k-points, 4 steps): 10 s on 4 vCPUs (AMD EPYC).", "r²SCAN single point with band energies, 3 runs (6 atoms, 196 k-points): from 5 s (bands at 11 k-points) to 12 s (bands at 98 k-points) on 4 vCPUs (AMD EPYC), summing to 25 s.", "r²SCAN+SOC single point with band energies (6 atoms, 108 k-points, bands at 9 k-points): 11 s on 4 vCPUs (AMD EPYC).", "r²SCAN+SOC single point with band energies (6 atoms, 108 k-points, with a search for the band edges over many further k-points): 7 s on 16 vCPUs (AMD EPYC).", "Together these used 7.9 vCPU-minutes."]}}